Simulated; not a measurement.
{"material": "amorphous Ti₇₄Nb₂₀Si₆ oxide", "nominal_atomic_percent": {"Nb": 6.45, "O": 67.74, "Si": 1.94, "Ti": 23.87}, "how_its_cells_were_made": "The learned potential PET-MAD-S 1.6 cooled 6 melts of about 98 atoms (starting temperature 2700 to 3200 K) at 59 to 71 K/ps, with its pressure corrected to DFT's, to 45% of their starting temperature, and then to 300 K in a few ps. VASP, in r²SCAN+rVV10 without spin, then relaxed each glass's atoms and volume at 0 K. Springs kept the hot anions from pairing. So fast a quench leaves more disorder than a real glass has, and the composition may really crystallise or unmix.", "cells": 6, "density": {"method": "The volume that VASP's r²SCAN+rVV10 gave after the learned potential's quench.", "known_error": "It was 4% from the measured density (root mean square) in 45 oxide glasses and dense films.", "g_per_cm3": 4.0}, "thermal_conductivity": {"method": "Calculated by the harmonic theory of Allen and Feldman, in r²SCAN+rVV10 without spin, by our plane-wave PAW DFT code. That relaxed each cell's atoms again at its volume, to 0.003 eV/Å, and found its force constants by perturbation theory, at 500 eV and Γ. They were interpolated to 4×4×4 wavevectors, with the long-ranged forces of the Born charges. A mode's diffusivity sums its couplings to the others by the heat flux, and we gave that sum's delta function a Gaussian's standard deviation of 1.2 to 1.3 meV, which is four spacings of the lower half of the modes. The modes have Bose–Einstein statistics, and the structure is frozen at every temperature. Anharmonicity, the long free paths of sound waves, any electrons' heat and a film's interfaces are left out.", "known_error": "It usually reads low, and it failed its check on films. For about 55 bulk oxide glasses at room temperature, it gave a median 0.8 of the measured value, and 0.65 to 1.1 for eight in ten. About a quarter of those were measured as diffusivities, which we multiplied by our own heat capacities. For 19 oxide and nitride films the median was 0.8 too, but that range was 0.5 to 1.6, and it predicted the changes between one laboratory's films no better than assuming none. In–Zn and In–Ga–Zn oxides read 0.45 to 0.75, and no oxide of Hf or Zr could be checked. Other temperatures are nearly unchecked, and the cold values can be much lower still, as Si₃N₄'s was at 100 K.", "numerical_tests": "In tests on three to fourteen oxide cells each, other k-points, a higher cutoff or HSE06 moved the value at 300 K by under 2%. Twice the atoms moved Al₂O₃'s by 2%, and SiO₂'s by −1 ± 8%. VASP's force constants, with our own sum, agreed within 3% in two cells.", "cautions": ["Some of these results are doubtful; see the notes after them."], "at_300_k_w_per_m_k": 1.08, "its_standard_error_over_the_cells": 0.02, "by_cell_at_300_k_w_per_m_k": {"1": 1.1, "2": 1.08, "3": 1.1, "4": 1.09, "5": 0.975, "6": 1.12}, "thermal_diffusivity_at_300_k_mm2_per_s": 0.431, "by_temperature_w_per_m_k": {"100 K": 0.493, "150 K": 0.715, "200 K": 0.877, "250 K": 0.993, "300 K": 1.08, "400 K": 1.19, "500 K": 1.25, "600 K": 1.29}, "notes_on_the_results": {"cautions": ["In cell 3, some interpolated modes away from Γ are imaginary, and are left out."]}}, "minimum_thermal_conductivity": {"method": "Cahill and Pohl's formula, for comparison, with the speeds of sound from Voigt's averages of VASP's r²SCAN+rVV10 elastic constants. For those a learned potential proposed how the ions follow a strain.", "known_error": "For about 75 oxides and nitrides, the value at 300 K was a median 1.0 times the measured one, and 0.7 to 1.6 for eight in ten. Such cells' Young's moduli average about a fifth under the measured ones, so the speeds are probably a tenth low.", "longitudinal_and_transverse_speeds_km_per_s": [6.06, 3.21], "at_300_k_w_per_m_k": 1.1, "at_high_temperature_w_per_m_k": 1.3}, "thermodynamics": {"method": "Our harmonic sums over the same r²SCAN+rVV10 modes of our DFT code, at constant volume.", "known_error": "They weren't checked against measurements. They leave out anharmonicity, expansion, the glass transition and the configurational entropy.", "heat_capacity_j_per_g_k": {"100 K": 0.228, "150 K": 0.367, "200 K": 0.477, "250 K": 0.561, "300 K": 0.624, "400 K": 0.707, "500 K": 0.755, "600 K": 0.785}, "vibrational_entropy_at_300_k_j_per_k_and_mole_of_atoms": 17.3, "zero_point_energy_mev_per_atom": 75.8}, "vibrations": {"method": "Our sums over the same harmonic r²SCAN+rVV10 modes and Allen–Feldman diffusivities of our DFT code, with the cells pooled. A participation ratio is 1 where all atoms share a mode's energy equally.", "known_error": "They weren't checked against measurements. In four cells of various glasses, VASP's wavenumbers agreed within about 5 cm⁻¹ (root mean square). So small a cell describes the lowest band poorly, and overstates a localised mode's participation ratio.", "columns": ["per cent of the modes", "their mean diffusivity in mm²/s", "per cent of the conductivity at 300 K", "their mean participation ratio at Γ", "per cent of the infrared intensity at Γ, by the Born charges of every cell"], "by_wavenumber_per_cm": {"0 to 100": [5.4, 0.817, 14.1, 0.34, 0.6], "100 to 200": [15.7, 0.532, 25.7, 0.43, 4.8], "200 to 300": [17.6, 0.437, 22.0, 0.47, 13.9], "300 to 400": [15.7, 0.382, 15.4, 0.46, 19.0], "400 to 500": [14.0, 0.314, 9.8, 0.41, 18.7], "500 to 600": [10.9, 0.294, 6.0, 0.36, 18.3], "600 to 700": [7.9, 0.26, 3.2, 0.29, 11.1], "700 to 800": [4.8, 0.341, 1.9, 0.27, 5.2], "800 to 900": [4.3, 0.343, 1.4, 0.21, 4.2], "900 to 1000": [2.7, 0.235, 0.5, 0.1, 3.0], "1000 to 1100": [0.8, 0.105, 0.0, 0.04, 1.3], "1100 to 1200": [0.1, 0.054, 0.0, 0.03, 0.1]}}, "dielectric_response": {"method": "Perturbation theory in r²SCAN+rVV10 by our DFT code, on a shifted 2×2×2 mesh, with the ions' part from the harmonic modes at Γ. One soft mode can dominate that part in a cell, so these are medians over every cell.", "known_error": "These weren't themselves checked against measurements. In 356 oxide cells both constants were a median 2% above those of a method in VASP, whose static constant erred by about 25% against measured oxides. That one was 1.6 to 1.8 times too high for five of nine films with much La or Zr, and only 0.4 to 0.6 of the four highest measured constants, those of Nb₂O₅, SrTa₂O₆, LaLuO₃ and a bismuth borate.", "electronic_dielectric_constant": 5.19, "static_dielectric_constant": 26.3, "mean_born_charges_e": {"Nb": 6.37, "O": -2.57, "Si": 4.25, "Ti": 5.27}}, "run_times": ["r²SCAN+rVV10 relaxation, perturbation theory with a field and Allen–Feldman sums in our DFT code, 6 runs (96 to 103 atoms): 370 to 555 s each on 16 vCPUs (AMD EPYC)."]}